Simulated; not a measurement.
{"formula": "Ca4PbS5", "space_group": "C2/m", "property": "orbital make-up of the electronic states", "method": {"name": "r²SCAN, with Löwdin's projections of the states", "program": "our DFT code", "known_error": "In our tests on 61 crystals, our DFT code and VASP agreed within 0.05 eV on a centre and 1 point on a share nine times in ten, but another choice of orbitals often changes a share by 10 to 60% of itself, and typically moves a centre by 0.1 eV, or by 0.3 for an early metal's d and 0.7 for a metal's p."}, "notes": ["Our DFT code projects the states on free atoms' orbitals, made orthogonal by Löwdin's method, and our own script averages over energy, so counts and shares are approximate.", "A shell's centre is the mean energy of the middle 80% of its filled states, over all its element's atoms, and its marks are the means around their 10% and 90% points. Its count includes its share of the bonds, so a formally empty shell has one too.", "Energies are from the valence-band top, and states are counted down to −17 eV. A shell may have gaps between its marks, so its centre is a mean and needn't be a level. Weight in a distant band can pull a mark far out, and the centre too.", "The shares of the highest filled and the lowest empty state are means over any states that are degenerate with them. Those within 0.3 eV can differ, since a flatter band nearby can outweigh that state.", "The rest of the states lies in shells that aren't named, such as most elements' outer s, or in no orbital, as between the atoms. Most metals' empty p shells aren't projected on, so their neighbours' counts and shares take in part of that weight.", "The empty d shell of Ca is projected on for the shares, and not for the counts.", "The d shell of Ca is wide enough to take in part of the neighbours' states, so its weight in the filled states can be too high.", "These states are calculated without spin–orbit coupling, which would split Pb 6p.", "The remaining notes are on the crystal's structure and ground state.", "The gap in r²SCAN is typically 20 to 30% too narrow, by our tests."], "structure": {"cell": {"a": 13.531, "b": 4.062, "c": 9.999, "beta": 119.58}, "sites": [["Ca", "4i", 0.2022, 0, 0.7969], ["Ca", "4i", 0.4027, 0, 0.6015], ["Pb", "2a", 0, 0, 0], ["S", "2c", 0, 0, 0.5], ["S", "4i", 0.203, 0, 0.3081], ["S", "4i", 0.3939, 0, 0.1054]], "relaxed_in": "r²SCAN", "starting_structure": "a calculated one from the Alexandria database"}, "values": {"filled_shells": {"Pb 6s": {"electrons_per_atom": 2.0, "centre_eV": -6.35, "lower_mark_eV": -9.1, "upper_mark_eV": -0.4}, "Pb 6p": {"electrons_per_atom": 1.6, "centre_eV": null, "lower_mark_eV": null, "upper_mark_eV": -1.9}, "S 3p": {"electrons_per_atom": 5.3, "centre_eV": -1.8, "lower_mark_eV": -3.0, "upper_mark_eV": -0.8}}, "shares_within_0.3_eV_of_the_valence_band_top_percent": {"S 3p": 69, "Pb 6s": 18, "Ca 3d": 10, "the rest": 3}, "shares_within_0.3_eV_of_the_conduction_band_bottom_percent": {"Ca 3d": 87, "S 3p": 3, "the rest": 10}, "shares_of_the_highest_filled_state_percent": {"S 3p": 73, "Pb 6s": 17, "Ca 3d": 7, "the rest": 3}, "shares_of_the_lowest_empty_state_percent": {"Ca 3d": 89, "S 3p": 2, "the rest": 9}}, "ground_state": {"method": "r²SCAN", "program": "our DFT code", "energy_above_hull_meV_per_atom": 14, "magnetic_order": "none"}, "notes_on_the_results": {"notes": ["Part of Pb 6p lies far down, among the s bands, which pull its lower mark down to −11.7 eV, and can pull its centre too, which comes out at −3.93 eV, so neither is given as a value."]}, "run_times": {"this_property": ["Our DFT code, r²SCAN single point with density of states, 2 runs (10 atoms, 7×7×7 k-mesh, 15×15×15 k-mesh for the density of states): 98 s to 1.7 min each on 16 vCPUs (Intel Xeon).", "Of these, the runs added for the analysis of the shells (methods run: r²SCAN) used 26 vCPU-minutes.", "Of these, the runs added for the analysis of the band edges (methods run: r²SCAN) used 27 vCPU-minutes.", "A calculation may also rest on runs that weren't added for it."]}}